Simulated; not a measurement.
{"formula": "Na2MnTi2Se6", "space_group": "C2/m", "property": "orbital make-up of the electronic states", "method": {"name": "r²SCAN, with Löwdin's projections of the states", "program": "our DFT code", "known_error": "In our tests on 61 crystals, our DFT code and VASP agreed within 0.05 eV on a centre and 1 point on a share nine times in ten, but another choice of orbitals often changes a share by 10 to 60% of itself, and typically moves a centre by 0.1 eV, or by 0.3 for an early metal's d and 0.7 for a metal's p."}, "notes": ["Our DFT code projects the states on free atoms' orbitals, made orthogonal by Löwdin's method, and our own script averages over energy, so counts and shares are approximate.", "A shell's centre is the mean energy of the middle 80% of its filled states, over all its element's atoms, and its marks are the means around their 10% and 90% points. Its count includes its share of the bonds, so a formally empty shell has one too.", "Energies are from the valence-band top, and states are counted down to −12 eV, or −17 for Ti 3d and Se 4p. A shell may have gaps between its marks, so its centre is a mean and needn't be a level. Weight in a distant band can pull a mark far out, and the centre too.", "The shares of the highest filled and the lowest empty state are means over any states that are degenerate with them. Those within 0.3 eV can differ, since a flatter band nearby can outweigh that state.", "The rest of the states lies in shells that aren't named, such as most elements' outer s, or in no orbital, as between the atoms. Most metals' empty p shells aren't projected on, so their neighbours' counts and shares take in part of that weight.", "These states are calculated without spin–orbit coupling, which would split Se 4p.", "The remaining notes are on the crystal's structure and ground state.", "r²SCAN can choose the wrong magnetic order, or give one to a crystal that really has none."], "caution": "The crystal's structure or ground state is in some doubt; see the notes after the results.", "structure": {"cell": {"a": 6.444, "b": 11.285, "c": 7.296, "beta": 106.88}, "sites": [["Na", "4g", 0, 0.162, 0], ["Mn", "2c", 0, 0, 0.5], ["Ti", "4h", 0, 0.3324, 0.5], ["Se", "4i", 0.2768, 0, 0.2916], ["Se", "8j", 0.241, 0.1726, 0.7096]], "relaxed_in": "r²SCAN", "starting_structure": "a calculated one from the Alexandria database"}, "values": {"filled_shells": {"Mn 3d": {"electrons_per_atom": 5.3, "centre_eV": -3.18, "lower_mark_eV": -4.4, "upper_mark_eV": -1.3}, "Ti 3d": {"electrons_per_atom": 2.6, "centre_eV": -3.11, "lower_mark_eV": null, "upper_mark_eV": -1.2}, "Se 4p": {"electrons_per_atom": 4.8, "centre_eV": -2.98, "lower_mark_eV": -4.6, "upper_mark_eV": -1.2}}, "shares_within_0.3_eV_of_the_valence_band_top_percent": {"Se 4p": 63, "Mn 3d": 19, "Ti 3d": 16, "the rest": 3}, "shares_within_0.3_eV_of_the_conduction_band_bottom_percent": {"Ti 3d": 79, "Se 4p": 13, "Mn 3d": 3, "the rest": 6}, "shares_of_the_highest_filled_state_percent": {"Se 4p": 68, "Mn 3d": 18, "Ti 3d": 11, "the rest": 2}, "shares_of_the_lowest_empty_state_percent": {"Ti 3d": 78, "Se 4p": 8, "Mn 3d": 1, "the rest": 12}, "other_spins_edge_below_the_valence_band_top_eV": 0.36, "other_spins_edge_above_the_conduction_band_bottom_eV": 0.03, "top_and_bottom_have_opposite_spins": false}, "ground_state": {"method": "r²SCAN", "program": "our DFT code", "energy_above_hull_meV_per_atom": 1, "magnetic_order": "ferromagnetic"}, "notes_on_the_results": {"notes": ["Part of Ti 3d lies far down, among the s bands, which pull its lower mark down to −7.0 eV, so that isn't given as a value.", "The remaining notes are on the crystal's structure and ground state.", "Without a U, the gap in r²SCAN of a compound with moments on an open d shell can be several times too narrow."]}, "run_times": {"this_property": ["Our DFT code, r²SCAN single point with density of states (11 atoms, 180 k-points, 800-point k-mesh for the density of states, spin-polarised): 1.9 min on 16 vCPUs (Intel Xeon)."]}}